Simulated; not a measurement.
{"formula": "K3NaOs2O9", "space_group": "P6_3/mmc", "property": "optical response and colour of a metal", "method": {"name": "r²SCAN", "program": "dft", "known_error": "In our tests on 21 metals, its reflectance near 633 nm missed the measured one by 4 percentage points in the median, but by 19 to 28 in copper, TiN and AuAl₂, and in an earlier test by 38 in VN."}, "notes": ["The spectrum is that of independent particles, without local fields or spin–orbit coupling. The free electrons' damping isn't calculated, but taken as 0.1 eV. The transitions between bands are smeared by 0.1 eV, and their lifetimes, which would smooth peaks and dips, are left out.", "A reflectance is a flat surface's at normal incidence, and the colour is that of its mirror reflection in daylight. They and ε are means over polarisations. The film is free-standing and has that mean ε, and the sunlight is AM1.5G. The sphere is far smaller than the wavelength, and a value for a range is a mean over photon energy.", "These are the figures of the magnetic order that is given, and can change much with that order. The plasma energy and colour can be far off if the moments are false. Its magnetic order, with its orbitals, has less symmetry than the structure, and so adds to any difference between polarisations. Domains, or warmth, would average that part out.", "The remaining notes are on the crystal's structure and ground state.", "Without a U, r²SCAN can turn an insulating oxide or halide with moments into a metal.", "The magnetic orders were compared without spin–orbit coupling, which is strong on Os, and can change which is lowest.", "r²SCAN can give a metal moments that are too large, or that the real one lacks, and can choose the wrong order."], "caution": "Some of these results are doubtful; see the notes after them.", "structure": {"cell": {"a": 5.971, "c": 14.316}, "sites": [["K", "2b", 0, 0, 0.25], ["K", "4f", "1/3", "2/3", 0.1061], ["Na", "2a", 0, 0, 0], ["Os", "4f", "1/3", "2/3", 0.6496], ["O", "6h", 0.531, 0.062, 0.25], ["O", "12k", 0.1814, 0.3628, 0.5912]], "relaxed_in": "r²SCAN", "starting_structure": "a measured one from the Crystallography Open Database"}, "values": {"unscreened_plasma_energy_of_free_electrons_eV": null, "polarisation_of_plasmon_and_onset": "none, as they are those of the mean ε", "lowest_plasmon_eV": null, "interband_onset_eV": null, "reflectance_percent": {"450 nm": 19, "550 nm": 16, "633 nm": 13, "650 nm": 13}, "permittivity_at_633_nm": {"ε1": 4.7, "ε2": 0.15}, "interband_ε2": {"0.5 eV": 12, "0.75 eV": 6.1, "1 eV": 1.6, "1.25 eV": 0.12, "1.5 eV": 0.31, "2 eV": 0.15, "3 eV": 3.3, "5 eV": 2.4}, "colour_CIELAB": {"L*": 47, "a*": -1, "b*": -8, "C*": 8}, "sunlight_absorbed_by_an_opaque_piece_percent": 77, "daylight_through_a_10_nm_film_percent": 90, "width_of_hyperbolic_range_eV": null, "absorption_of_a_small_sphere_in_water_um2_per_um3": {"400 to 700 nm": 3.0, "700 to 1350 nm": 8.4}, "mean_interband_ε2_from_800_to_2500_nm": 4.0}, "ground_state": {"method": "r²SCAN", "program": "dft", "energy_above_hull_meV_per_atom": 0, "magnetic_order": "antiferromagnetic", "kind_of_order_is_decided_in_this_method": false}, "notes_on_the_results": {"notes": ["In this method it is a semimetal, whose few free carriers depend on how the Fermi level is smeared. Their plasma energy comes out about 0.3 eV (0.2 across c and 0.5 along c), which is too rough to count as a value, and the plasmon gets none either.", "Up to 8 eV, the mean ε₂ of the transitions between bands has local peaks of 5.5 at 3.4 eV, 0.85 at 5.9 eV and 4.9 at 7.3 eV. It is already over 1 at 0.3 eV, the lowest energy that is looked at, so no onset is given. But it falls under 1 higher up. Counting only energies below 5 eV, it stays there longest from 1.07 eV, and that stretch ends at 2.52 eV.", "At 633 nm, by axis, ε is 5.8 + 0.21i across c and 2.5 + 0.03i along c. Depending on the polarisation, it reflects 17% across c and 5% along c, a contrast of 12 points.", "Between 0.5 and 5 eV, a small sphere of it in water absorbs with its most prominent peak at 1.17 eV, where its cross-section for each volume is 134 μm² per μm³ and ε is −3.5 + 0.31i for the polarisation that absorbs most. The sphere's plasmon needs ε₁ near −3.5 and a small ε₂.", "From 0.70 eV to 1.39 eV the crystal is hyperbolic: ε₁ is negative for one polarisation and positive for another, and in both larger in size than ε₂. The loss matters least at 1.20 eV, where ε is 4.4 + 0.08i across c and −2.9 + 0.21i along c. Its lower end is set by the negative ε₁, and just beyond it ε is −25 + 28i along c. Its upper end is set by the negative ε₁, and just beyond it ε is −0.32 + 0.36i along c.", "The order of its spins splits polarisations that the structure makes alike, so its contrast between polarisations and any hyperbolic range may owe something to that order, and aren't given as values.", "The remaining notes are on the crystal's structure and ground state.", "The magnetic order is undecided, since the lowest states are too close to rank with confidence.", "In its magnetic order, a distortion strains the crystal by up to 0.5% and shifts atoms by up to 0.09 Å, which is averaged out in the structure that is given.", "Spin–orbit coupling takes the ground state's density of states at the Fermi level from 0.13 to 0.21 per eV per atom."]}, "run_times": {"this_property": ["r²SCAN single point with independent-particle optics (60 atoms, 200 k-points, 552 bands, k·p interpolation between the k-points, spin-polarised): 9.1 min on 32 vCPUs (AMD EPYC)."]}}